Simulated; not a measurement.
{"formula": "Cs2NaMnF6", "space_group": "C2/m", "property": "band gap and magnetic moments under pressure", "method": {"name": "r²SCAN+U (U = 1.7 eV on Mn), from cells of slightly less and more volume with the shape and atoms relaxed, at 0 K", "program": "dft", "known_error": "In our tests of r²SCAN on nine mostly stiff crystals without moments, the gap's dE/d ln V was on average 1.0 eV from the measured one and its dE/dP 7 meV per GPa, though a soft crystal's error per GPa can be many times that, and those tests say nothing of a magnet's slopes."}, "notes": ["The remaining notes are on the crystal's structure and ground state.", "In our tests on five chlorides and bromides, the gap in r²SCAN with a U was up to 1.5 eV too narrow. We have tested no fluoride, whose gap may be several eV too narrow.", "r²SCAN+U can choose the wrong magnetic order, or give one to a crystal that really has none.", "With a U, an order of the d orbitals can distort a crystal far more than it really does."], "caution": "Some of these results are doubtful; see the notes after them.", "values": {"gap_slope_with_pressure_meV_per_GPa": 20.5, "gap_slope_with_log_volume_eV": -0.77, "least_direct_gap_slope_with_log_volume_eV": -0.77, "log_moment_slope_with_log_volume": 0.03, "hydrostatic_bulk_modulus_GPa": 37.7}, "structure": {"cell": {"a": 11.012, "b": 6.161, "c": 10.757, "beta": 109.4}, "sites": [["Cs", "4i", 0.1358, 0, 0.383], ["Cs", "4i", 0.2778, 0, 0.8484], ["Na", "4i", 0.4114, 0, 0.2107], ["Mn", "2a", 0, 0, 0], ["Mn", "2d", 0, 0.5, 0.5], ["F", "4i", 0.1986, 0, 0.112], ["F", "4i", 0.3894, 0, 0.6253], ["F", "8j", 0.032, 0.2166, 0.8921], ["F", "8j", 0.1021, 0.2878, 0.6116]], "relaxed_in": "r²SCAN+U (U = 1.7 eV on Mn)", "starting_structure": "a calculated one from the Materials Project"}, "ground_state": {"method": "r²SCAN+U", "program": "dft", "energy_above_hull_meV_per_atom": 0, "band_gap_eV": 1.64, "magnetic_order": "ferromagnetic", "kind_of_order_is_decided_in_this_method": false}, "notes_on_the_results": {"notes": ["With 2% less and more volume (steps of 0.02 in ln V), and the shape and atoms relaxed, in the same magnetic order, the pressure changes by +0.79 and −0.71 GPa, which is a bulk modulus of 37.7 GPa. Each 1% of volume changes a by 0.33%, b by 0.35% and c by 0.30%, and the angles too.", "The r²SCAN+U gap changes by +17 meV when squeezed and by −14 meV when stretched, so dE/d ln V is −0.77 eV and dE/dP is 20.5 meV per GPa.", "The gap stays direct, so the least direct gap has nearly the same slope.", "The integral of the spin density's size, which is 0.42 μB per atom, changes by −0.07% when squeezed and by +0.07% when stretched, so d ln m/d ln V is 0.03. The net moment doesn't change.", "A slope of under 1 eV in the volume is within the method's error, so even its sign is unsure.", "The remaining notes are on the crystal's structure and ground state.", "The crystal's relaxation began in space group R-3m with 20 atoms in the primitive cell, and didn't keep that symmetry.", "The magnetic order is undecided, since the lowest states are too close to rank with confidence."]}, "run_times": {"this_property": ["r²SCAN+U relaxation in a fixed cell, 7 runs (20 atoms, 108 k-points, spin-polarised): from 22 s (1 step) to 54 s (6 steps) on 16 vCPUs (AMD EPYC), summing to 4.4 min.", "r²SCAN+U single point with band energies, 3 runs (20 atoms, 108 k-points, spin-polarised): from 20 s (bands at 42 k-points) to 24 s (bands at 41 k-points) on 16 vCPUs (AMD EPYC), summing to 66 s.", "Together these used 89 vCPU-minutes."]}}